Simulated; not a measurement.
{"formula": "Ta4AlC3", "space_group": "P6_3/mmc", "property": "the optical frequencies, with the atoms that move in each", "method": {"name": "lattice dynamics at Γ, starting from the crystal as relaxed in r²SCAN+rVV10", "program": "our DFT code", "run_in": "r²SCAN+rVV10", "as_run": ["Our DFT code calculated the vibrations at Γ from displacements in r²SCAN+rVV10, for the relaxed crystal."], "in_general": "The harmonic frequencies at the zone centre of the primitive cell are calculated in the ground state's own method and magnetic order, for a metal or an insulator. They leave out the longitudinal shift, anharmonicity and the rest of the zone, so they can't show that a crystal is stable. Against 15 or more crystals' measurements, r²SCAN's and HSE06's highest frequency was typically 2 or 3% off, more if soft. Our DFT code gives the force constants, or VASP the forces on displaced atoms, from which our own scripts take them. The scripts impose the crystal's symmetry and the acoustic sum rule, and find the modes.", "caveats": ["Two forms have this group. This is β, with some Ta in trigonal prisms of C, and α is calculated apart."]}, "notes": ["Our DFT code calculated the vibrations at Γ from displacements in r²SCAN+rVV10, for the relaxed crystal."], "values": {"lowest_optical_vibration_at_Γ_in_cm⁻¹": 42, "highest_vibration_at_Γ_without_the_longitudinal_shift_in_cm⁻¹": 721}, "structure": {"cell": {"a": 3.082, "c": 24.574}, "sites": [["Ta", "4f", "1/3", "2/3", 0.0547], ["Ta", "4f", "1/3", "2/3", 0.6594], ["Al", "2c", "1/3", "2/3", 0.25], ["C", "2a", 0, 0, 0], ["C", "4e", 0, 0, 0.1104]], "relaxed_in": "r²SCAN+rVV10", "starting_structure": "a calculated one from the Materials Project"}, "notes_on_the_results": {"notes": ["Optical vibrations at Γ in cm⁻¹, each with the element that has the largest share of its kinetic energy: 42 (×2, 95% Ta), 47 (×2, 92% Ta), 63 (95% Ta), 72 (×2, 97% Ta), 97 (×2, 95% Ta), 98 (92% Ta), 107 (×2, 99% Ta), 127 (×2, 98% Ta), 130 (98% Ta), 131 (×2, 100% Ta), 167 (96% Ta), 184 (99% Ta), 190 (×2, 93% Al), 190 (×2, 93% Al), 206 (99% Ta), 212 (100% Ta), 351 (93% Al), 353 (93% Al), 556 (95% C), 560 (95% C), 566 (×2, 96% C), 566 (×2, 96% C), 629 (×2, 98% C), 629 (×2, 98% C), 641 (×2, 97% C), 642 (×2, 97% C), 654 (98% C), 654 (98% C), 719 (99% C), 721 (99% C).", "Each element's frequency in cm⁻¹, if one of its atoms moved in every primitive cell, all in step, with the other atoms held, as a root mean square over sites and directions: Ta 147, Al 249 and C 616. That leaves out the forces between an atom and its own copies, the nearest 3.1 Å away, so an atom that moved alone could be far faster. The root mean square of all the frequencies at Γ, with the three acoustic ones as zero, is 401 cm⁻¹."]}, "run_times": {"this_calculation": ["Our DFT code, r²SCAN+rVV10 finite-difference Γ-point phonons with their ground state (16 atoms, 512 k-points): 3.3 min on 16 vCPUs (AMD EPYC)."]}}